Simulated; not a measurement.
{"conductor": "Ta (bcc)", "space_group": "Im-3m (229)", "shape": "a free-standing wire along [100]", "atoms_in_the_bare_cut's_repeat": "Ta3", "nominal_diameter_nm_at_r²SCAN's_lattice": 0.46, "series": ["The wires of Ta (bcc) along [100]"], "about": "The ballistic conductance counts the channels that are open along the current, with the atoms at rest. It's the most that this perfect periodic structure could pass, with ideal contacts, and isn't a resistivity: a real line conducts far less once it's longer than a mean free path, and roughness can scatter its surface's states most.", "method": "Plane-wave PAW DFT in VASP, in r²SCAN, PBEsol, RPBE and PBEsol+SOC, at 450 eV, with the datasets Ta_pv, about 11 Å of vacuum and no dipole correction. The structure is r²SCAN's, and in PBEsol and RPBE it's scaled evenly to that method's own bulk volume, without being relaxed again. PBEsol+SOC adds spin–orbit coupling to PBEsol's converged potential, without further self-consistency. The self-consistent run, which gives the work function, has a Gaussian smearing of 0.06 eV, and k-points that span 60 Å or more. In its fixed potential we took the bands and their slopes at 83 k-points in r²SCAN, on a mesh that is 5 times as fine near the Fermi level. Our own script then continued each level linearly across its cell of that mesh, found the chemical potential at 300 K, and averaged the number of open channels over the electrons' energies. The bulk's values are calculated likewise, along the same direction. The nominal diameter and cross-section are those of a cylinder that holds the conductor's atoms at the bulk's mean volume for an atom. The excess energy is at 0 K, over as much of the bulk crystal as its atoms make. 1 fΩ m² is 10⁻¹⁵ Ω m², and one quantum is 77.5 µS.", "structure_found_by": "Of the round cuts of about this diameter through the crystal, we took the one that breaks the fewest bonds for its girth, by a count of bonds and not by DFT. It keeps r²SCAN's bulk lattice along its axis, in the shortest repeat. PBEsol relaxed all its atoms, both as cut and from a shaken start with no symmetry. The shaken one ended no lower, to within 4 meV, so r²SCAN then relaxed the other. Longer repeats and other packings weren't searched, so it needn't be the lowest form, and a real wire might reconstruct or break up. r²SCAN's relaxation has 0.1 eV of smearing, and k-points that span 40 Å or more. With those it also tried a start with parallel moments and one with mixed signs. The cell is 0.018 eV lower with moments, so it was relaxed again with them. r²SCAN's final run at that structure had a largest moment of 0.04 μB and a conductance along [100] of 0.949 per fΩ m². It started from the relaxation's moments on the atoms, which needn't restart the relaxation's state. Another start ended 5 meV lower, with a largest moment of 0.14 μB and a conductance along [100] of 0.958 per fΩ m². On k-points that span 150 Å, a new start gained 8.1 meV at best. We then relaxed it once more, from that other start, with those k-points and the final run's smearing, and with each stage taking the last one's density. It then lay 8 meV below the first of those two states. The results are all at this last structure, where the other methods start from its moments, and take a start from larger ones only if it ends over 3 meV lower. Another magnetic order may be lower still.", "tests": "Our sums gave free electrons' exact conductance within 1% in one, two and three dimensions, but they can miscount at a node or a small gap, usually upwards, unless the mesh there is very fine. Several metals' bulk conductances are within about 1% of those that a second code, our DFT code, gave by another method, and CoSi's and CuAl2's within 3%. A finer mesh moved most tested bulks' by at most about 1%. In six wires, of Cu, Ru, Mo, NiAl, CoSi and NbAs, a cutoff of 600 eV, 5 Å more vacuum or denser k-points in the self-consistent run moved r²SCAN's conductance by at most 1.3%, its excess energy by 0.2% and its work function by 0.09 eV (2%). Two other settings matter more. ", "lab_check": "The conductance hasn't been checked against measurements. The work functions missed our check, on 24 clean faces of ten elements, in films of 1.5 nm or more, against Derry, Kern and Worth's recommended values (as arXiv:1902.07811 quotes them). On average r²SCAN's were 0.28 eV (5.9%) off, PBEsol's 0.20 eV (4.2%) and RPBE's 0.41 eV (8.7%), mostly too low, where our mark was 5%. Their changes between faces were 38 to 43% off, against a mark of 35%, though about 89% had the right sign.", "doubts": ["Some of these results are doubtful; see the notes after them."], "results": {"r²SCAN": {"ballistic_conductance_along": {"[100]": {"in_quanta_of_2e2_over_h": 2.02, "per_area_of_the_cross_section_per_fOhm_m2": 0.955, "the_bulk's_per_fOhm_m2": 1.76, "over_the_bulk's": 0.543, "quanta_with_the_chemical_potential_shifted_by_eV": {"-0.2": 2.56, "-0.1": 2.35, "+0.1": 1.67, "+0.2": 1.51}, "percent_in_the_up_spin": 25, "conductivity_over_the_bulk's_if_all_states_had_one_lifetime": 0.402}}, "density_of_states_at_the_chemical_potential_per_eV_and_atom_of_the_conductor": 0.865, "the_bulk's_density_of_states": 1.22, "work_function_eV": 3.72, "excess_energy_eV_per_atom": 2.894, "excess_energy_per_nominal_surface_J_m2": 2.93, "moments_in_the_atoms'_spheres_muB": {"least": -0.05, "most": 0.14, "sum": 0.23}}, "PBEsol": {"lengths_scaled_by": 0.992, "ballistic_conductance_along": {"[100]": {"in_quanta_of_2e2_over_h": 2.48, "per_area_of_the_cross_section_per_fOhm_m2": 1.19, "the_bulk's_per_fOhm_m2": 1.85, "over_the_bulk's": 0.642, "quanta_with_the_chemical_potential_shifted_by_eV": {"-0.2": 3.89, "-0.1": 3.83, "+0.1": 2.08, "+0.2": 1.06}, "conductivity_over_the_bulk's_if_all_states_had_one_lifetime": 0.422}}, "density_of_states_at_the_chemical_potential_per_eV_and_atom_of_the_conductor": 1.36, "the_bulk's_density_of_states": 1.26, "work_function_eV": 3.73, "excess_energy_eV_per_atom": 2.951, "excess_energy_per_nominal_surface_J_m2": 3.03, "moments_in_the_atoms'_spheres_muB": "none"}, "RPBE": {"lengths_scaled_by": 1.0092, "ballistic_conductance_along": {"[100]": {"in_quanta_of_2e2_over_h": 2.45, "per_area_of_the_cross_section_per_fOhm_m2": 1.14, "the_bulk's_per_fOhm_m2": 1.74, "over_the_bulk's": 0.652, "quanta_with_the_chemical_potential_shifted_by_eV": {"-0.2": 3.86, "-0.1": 3.48, "+0.1": 2.13, "+0.2": 1.06}, "conductivity_over_the_bulk's_if_all_states_had_one_lifetime": 0.455}}, "density_of_states_at_the_chemical_potential_per_eV_and_atom_of_the_conductor": 1.35, "the_bulk's_density_of_states": 1.33, "work_function_eV": 3.53, "excess_energy_eV_per_atom": 2.533, "excess_energy_per_nominal_surface_J_m2": 2.52, "moments_in_the_atoms'_spheres_muB": "none"}, "PBEsol+SOC": {"lengths_scaled_by": 0.992, "ballistic_conductance_along": {"[100]": {"in_quanta_of_2e2_over_h": 2.26, "per_area_of_the_cross_section_per_fOhm_m2": 1.08, "the_bulk's_per_fOhm_m2": 1.86, "over_the_bulk's": 0.581, "quanta_with_the_chemical_potential_shifted_by_eV": {"-0.2": 3.78, "-0.1": 3.72, "+0.1": 1.96, "+0.2": 1.15}, "conductivity_over_the_bulk's_if_all_states_had_one_lifetime": 0.41}}, "density_of_states_at_the_chemical_potential_per_eV_and_atom_of_the_conductor": 1.16, "the_bulk's_density_of_states": 1.3}}, "agreement_on_the_conductance_per_area": {"[100]": {"range_across_methods_as_percent_of_their_mean": 21, "it_is": "below the bulk's in every method"}}, "inside_the_wire": {"about": "In r²SCAN. The shares of the conductance along [100] weigh each state by its projections on the atoms' spheres, which favour d orbitals.", "a_bond_joins_atoms_of_the_ideal_cut_within_A": 3.44, "percent_of_the_bulk's_bonds_lost": 62, "mean_change_in_a_bond's_length_percent": -7.1, "widest_distance_across_between_nuclei_A": 2.4, "percent_of_atoms_that_lost_a_bond": 100, "percent_of_the_conductance_on_those": 100}, "structure_in_r²SCAN": {"repeat_A": [[3.3087, 0.0, 0.0]], "currents'_directions": {"[100]": [1.0, 0.0, 0.0]}, "atoms_A": [["Ta", 0.0, 2.842, 5.495], ["Ta", 1.654, 4.88, 5.808], ["Ta", 1.654, 3.153, 7.533]], "their_moments_muB": [-0.05, 0.14, 0.14]}, "notes_on_the_results": {"doubts": ["It has moments in r²SCAN, unlike the bulk in these runs. r²SCAN tends to overestimate a metal's moments, so they may be too large or spurious.", "The methods differ by over half on the largest moment, which is part of their spread.", "In r²SCAN two starts ended in different states of the spins, and this is the lowest that we found.", "In PBEsol and PBEsol+SOC the conductance changes by over half within 0.1 eV of the chemical potential, so a small error in the levels would move it much."]}, "run_times": ["r²SCAN relaxation of a bulk crystal, in VASP, 2 runs (1 atoms): 11 to 31 s each on 16 vCPUs (AMD EPYC, Intel Xeon).", "r²SCAN bands of a bulk crystal, in VASP (1 atoms): 319 s on 16 vCPUs (Intel Xeon).", "PBEsol relaxation of a bulk crystal, in VASP, 2 runs (1 atoms): 5 to 12 s each on 16 vCPUs (AMD EPYC, Intel Xeon).", "PBEsol bands of a bulk crystal, in VASP (1 atoms): 77 s on 16 vCPUs (AMD EPYC).", "RPBE relaxation of a bulk crystal, in VASP, 2 runs (1 atoms): 8 to 14 s each on 16 vCPUs (AMD EPYC).", "RPBE bands of a bulk crystal, in VASP (1 atoms): 88 s on 16 vCPUs (AMD EPYC).", "PBEsol bands with spin–orbit coupling of a bulk crystal, in VASP (1 atoms): 309 s on 16 vCPUs (Intel Xeon).", "PBEsol relaxation of a wire, in VASP, 2 runs (3 atoms): 47 to 67 s each on 16 vCPUs (AMD EPYC, Intel Xeon).", "r²SCAN relaxation of a wire, in VASP, 2 runs (3 atoms): 73 to 111 s each on 16 vCPUs (AMD EPYC, Intel Xeon).", "r²SCAN single point of a wire, in VASP, 8 runs (3 atoms): 83 to 823 s each on 16 vCPUs (AMD EPYC, Intel Xeon).", "r²SCAN bands of a wire, in VASP, 2 runs (3 atoms): 454 to 574 s each on 16 vCPUs (Intel Xeon).", "r²SCAN single point of a bulk crystal, in VASP (1 atoms): 61 s on 16 vCPUs (Intel Xeon).", "PBEsol bands of a wire, in VASP, 2 runs (3 atoms): 196 to 284 s each on 16 vCPUs (AMD EPYC, Intel Xeon).", "PBEsol single point of a wire, in VASP, 2 runs (3 atoms): 41 to 55 s each on 16 vCPUs (AMD EPYC).", "PBEsol single point of a bulk crystal, in VASP (1 atoms): 25 s on 16 vCPUs (AMD EPYC).", "RPBE bands of a wire, in VASP, 2 runs (3 atoms): 198 to 231 s each on 16 vCPUs (Intel Xeon).", "RPBE single point of a wire, in VASP, 2 runs (3 atoms): 48 to 56 s each on 16 vCPUs (AMD EPYC, Intel Xeon).", "RPBE single point of a bulk crystal, in VASP (1 atoms): 13 s on 16 vCPUs (Intel Xeon).", "PBEsol bands with spin–orbit coupling of a wire, in VASP (3 atoms): 479 s on 16 vCPUs (Intel Xeon).", "r²SCAN relaxation and then bands of a wire, in VASP (3 atoms): 593 s on 16 vCPUs (Intel Xeon)."]}